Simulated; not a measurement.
{"formula": "FeCoSn2", "space_group": "P2/m", "property": "magnetic moments under pressure", "method": {"name": "r²SCAN, from cells of slightly less and more volume with the shape and atoms relaxed, at 0 K", "program": "dft", "known_error": "In our tests of r²SCAN on three strongly magnetic metals, the net moment's fall with pressure was within 12% of the measured one in two of them, but three times too small in YFe₂, and in 29 crystals whose d ln m/d ln V was 1 or more, another meta-GGA found no magnetic order in half, and typically differed by a factor of two in the rest."}, "notes": ["The values leave out spin–orbit coupling.", "The remaining notes are on the crystal's structure and ground state.", "r²SCAN puts the magnetic metals Cr, Fe and Co too low in energy beside many of their compounds, so one that has been made can seem unstable, most of all where that element is among its competing phases. r²SCAN puts grey tin, the reference for Sn, about 0.1 eV per atom too far below white tin, the metal (against the real difference in Mehl et al., arXiv:2010.07168). So a metal's formation energy can be about 0.1 eV too high for each Sn atom, as our fit to measured intermetallics also finds, with a wide scatter. That changes its energy above the hull only where elemental Sn is a competing phase.", "r²SCAN can give a metal moments that are too large, or that the real one lacks, and can choose the wrong order."], "caution": "The crystal's structure or ground state is in some doubt; see the notes after the results.", "structure": {"cell": {"a": 5.176, "b": 4.36, "c": 9.415, "beta": 92.11}, "sites": [["Fe", "1a", 0, 0, 0], ["Fe", "1c", 0, 0, 0.5], ["Fe", "1d", 0.5, 0, 0], ["Co", "1g", 0.5, 0, 0.5], ["Co", "2m", 0.225, 0, 0.7443], ["Sn", "2m", 0.2703, 0, 0.2501], ["Sn", "2n", 0.2444, 0.5, 0.9079], ["Sn", "2n", 0.2599, 0.5, 0.586]], "relaxed_in": "r²SCAN", "starting_structure": "a calculated one from the Materials Project"}, "values": {"log_moment_slope_with_log_volume": 1.31, "hydrostatic_bulk_modulus_GPa": 106}, "ground_state": {"method": "r²SCAN", "program": "dft", "energy_above_hull_meV_per_atom": 178, "magnetic_order": "antiferromagnetic"}, "notes_on_the_results": {"notes": ["With 2% less and more volume (steps of 0.02 in ln V), and the shape and atoms relaxed, in the same magnetic order, the pressure changes by +2.23 and −2.01 GPa, which is a bulk modulus of 106 GPa. Each 1% of volume changes a by 0.31%, b by 0.34% and c by 0.35%, and the angles too.", "The integral of the spin density's size, which is 1.07 μB per atom, changes by −2.66% when squeezed and by +2.60% when stretched, so d ln m/d ln V is 1.31.", "The remaining notes are on the crystal's structure and ground state.", "Against the structure on which the magnetic orders were first compared, the lowest one's relaxation strains the crystal by up to 1.7% and shifts atoms by up to 0.09 Å."]}, "run_times": {"this_property": ["r²SCAN relaxation in a fixed cell, 7 runs (24 atoms, 224 k-points, spin-polarised): from 96 s (1 step) to 2.5 min (4 steps) on 16 vCPUs (AMD EPYC), summing to 15 min."]}}